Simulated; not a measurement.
{"formula": "YMnO3", "space_group": "P2_1/m", "property": "refractive index and optical absorption", "method": {"name": "r²SCAN+U by independent particles, moved to HSE06's gap, without excitons, local fields, phonons or spin–orbit coupling", "program": "dft", "known_error": "We have no test on magnets, and in our tests on 54 other crystals with direct gaps over 1.2 eV, it missed the refractive index measured below the gap by 3% on average."}, "notes": ["In a magnet one shift for all transitions is crude, and those within an ion's own shell, which colour many such crystals, are missing.", "The onsets share the error of HSE06's gap. In our tests on 44 magnetic insulators of 3d metals, HSE06 missed the measured gap, mostly an edge of absorption, by 0.7 eV on average, and was usually too wide.", "Coordinates of k are in the reciprocal axes of the conventional cell.", "The remaining notes are on the crystal's structure and ground state.", "In our tests on oxides, the gap in r²SCAN with a U missed measured ones by 0.5 eV on average, and was about as often too wide as too narrow.", "r²SCAN+U can choose the wrong magnetic order, or give one to a crystal that really has none."], "structure": {"cell": {"a": 5.792, "b": 3.716, "c": 6.079, "beta": 103.9}, "sites": [["Y", "2e", 0.0403, 0.25, 0.2543], ["Mn", "2e", 0.4932, 0.25, 0.716], ["O", "2e", 0.1579, 0.25, 0.6443], ["O", "2e", 0.4709, 0.25, 0.333], ["O", "2e", 0.8121, 0.25, 0.8939]], "relaxed_in": "r²SCAN+U (U = 1.7 eV on Mn)", "starting_structure": "a calculated one from the Alexandria database"}, "values": {"refractive_index_at_long_wavelengths": 2.06, "electronic_permittivity": 4.24, "refractive_index_at_589_nm": 2.13, "refractive_index_at_589_nm_by_polarisation": {"at 14° from c": 1.93, "at 28° from a": 2.14, "along b": 2.3}, "birefringence_at_long_wavelengths": 0.298, "birefringence_at_589_nm": 0.371, "abbe_number": 19, "onset_of_direct_absorption_at_1_per_μm_eV": 3.7, "onset_above_band_gap_eV": 0.19, "onset_of_direct_absorption_at_10_per_μm_eV": 3.74, "direct_absorption_at_589_nm_per_μm": 0, "efficiency_of_an_ideal_solar_cell_0.5_μm_thick_by_direct_absorption_percent": 0.5}, "measured": ["Measured on YMnO3 (hexagonal, P63cm): refractive index 4 (far infrared, 15 to 50 cm-1, far-infrared transmission)."], "ground_state": {"method": "r²SCAN+U", "program": "dft", "energy_above_hull_meV_per_atom": 41, "magnetic_order": "antiferromagnetic"}, "notes_on_the_results": {"notes": ["Every transition is moved up by 1.44 eV, which makes the least direct gap 3.67 eV, as in HSE06. The band gap in HSE06 is 3.51 eV, and without phonons nothing is absorbed between the two.", "The transition across r²SCAN+U's least direct gap, at the zone-boundary point k = (0.5, 0, 0), is weak: its Kane energy 2|p|²/m is 0.03 eV, as a mean over polarisations. The first transition at that point whose mean Kane energy is 1 eV or more lies 0.56 eV higher. But absorption is strong just above that gap, so the transition across the least direct gap doesn't describe the edge.", "The polarisations' onsets lie close together: their spread, from where one reaches 1 per μm to where all do, is 0.04 eV.", "Up to 11 eV, the mean ε₂, smoothed by 0.1 eV, has peaks of 3.5 at 3.9 eV, 1.5 at 5.1 eV, 4.1 at 7.0 eV and 4.3 at 9.9 eV.", "The remaining notes are on the crystal's structure and ground state.", "The crystal lies 41 meV per atom above another structure of this formula, a measured one (COD 2011820) in space group P6_3cm."]}, "run_times": {"this_property": ["HSE06 single point with band energies (10 atoms, 54 k-points, bands at 9 k-points, spin-polarised): 18 s on 16 vCPUs (AMD EPYC).", "r²SCAN+U single point with independent-particle optics (10 atoms, 300 k-points, 150-point k-mesh for the optics, 93 bands, k·p interpolation between the k-points, spin-polarised): 42 s on 16 vCPUs (AMD EPYC).", "r²SCAN+U single point with independent-particle optics (10 atoms, 300 k-points, 1 k-point for the optics, 35 empty bands, spin-polarised): 30 s on 16 vCPUs (AMD EPYC).", "Together these used 24 vCPU-minutes."]}}